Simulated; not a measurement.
{"molecule": "Sn(dmamp)2", "what": "The cross section and rate for the ionisation of bis(1-dimethylamino-2-methyl-2-propoxo)tin by electrons, with its polarisability, in the gas", "formula": "C12H28N2O2Sn", "ligands": {"dmamp": "1-dimethylamino-2-methyl-2-propoxo"}, "about": "Each species is calculated as one molecule in vacuum, in its lowest form found. Molecules are chosen to fill series, and some have never been made.", "series": ["The ions of M(dmamp)2, in the gas", "The ions of Sn(dmamp)X, in the gas", "The ions of SnX2, in the gas", "The ions of SnF₂₋ₙ(dmamp)ₙ, in the gas", "The ions of Sn(NH2)₂₋ₙ(dmamp)ₙ, in the gas", "The ions of Sn(OH)₂₋ₙ(dmamp)ₙ, in the gas"], "method": {"structure": "The lowest form found of the neutral, a singlet, from starts that the learned potential OrbMol-v2 proposed. It was relaxed in ωB97X-D3(BJ), in PySCF.", "cross_section": "The binary-encounter-Bethe (BEB) model of Kim and Rudd (Phys. Rev. A 50, 3954), a formula with no fitted constant, on the binding and kinetic energies of Hartree–Fock orbitals from PySCF 2.15.1. Those are in def2-TZVP. The level with the largest share (93%) of the orbital that ωB97X-D3(BJ)'s ion lacks is moved to ωB97M-V's vertical ionisation energy, as is any that lies above that, and the others keep Hartree–Fock's energies, which are often too deep. The rates depend strongly on those levels, so they're rougher than the peak. It's the total over all the ions that a collision gives, but leaves out excitation followed by autoionisation. Orbitals of like energies are listed together. Atoms beyond Ne have that basis uncontracted, and SBKJC core potentials, after Huo and Kim (Chem. Phys. Lett. 319, 576). Ionisation from those cores is left out.", "on_G₀W₀'s_levels": "The same sum, on ωB97X-D3(BJ)'s orbitals in that basis, with their binding energies from PySCF's G₀W₀ (density-fitted, by analytic continuation), and with no level moved. Each estimates a band of the photoelectron spectrum, without spin–orbit coupling, though beyond about 20 eV a real band often breaks up into satellites. Levels that DFT puts deeper than 40 eV only keep DFT's energies, and are marked so. A level's make-up is Löwdin's, in the free atoms' orbitals.", "dipole_and_polarisability": "ωB97M-V without its VV10 term, in PySCF, with all electrons in x2c-TZVPPall and diffuse functions. The polarisability is the electronic part alone, from the dipole in small static fields."}, "checks_against_measurements": ["On 13 measured peak cross sections of main-group molecules (etchants, CO2 and halides of Si, Ga, Ge and Sn), BEB on Hartree–Fock's levels is off by a mean of 1.54 Å² (20.6%), and it misses the limits that were set beforehand (20% in values, 50% in their differences, and 85% of those with the right sign). Its mean signed error is -9.8%, and its largest is 3.71 Å². Its differences between related molecules are 38% off, and 10 of the 11 that are clearly not zero have the right sign. On those 13, BEB on G₀W₀'s levels is off by 22.7%, and misses the limits too. On 7 more (alcohols, oxides of nitrogen and C2H2), which are too few to judge, the two are off by 12.5% and 20.6%, or 16.1% and 19.5% with a rough value for SiMe4.", "The rates, and the cross sections away from the peak, aren't checked.", "On 240 measured photoelectron bands up to 20 eV, of 50 small closed-shell molecules with no metal (matched in order), G₀W₀ is off by a mean of 0.24 eV (1.6%) and at most 1.0 eV, which passes the limit of 3% that was set beforehand. On 58 measured first bands of closed shells, many with heavy atoms, G₀W₀ is off by a mean of 0.15 eV (1.3%) and at most 0.5 eV, which passes the limit of 3% that was set beforehand. Radicals' aren't checked.", "On 16 measured polarisabilities (of hydrides, halides, three metallocenes and OsO4), ωB97M-V is off by a mean of 0.31 Å³ (3.6%), which passes the limit of 6% that was set beforehand, as do its trends. It had no case like this one, so this counts as unchecked."], "vertical_ionisation_energy_eV": {"ωB97M-V": 7.2, "PBE0-D3(BJ)": 6.92, "r²SCAN-D4": 6.76, "B2GP-PLYP-D3(BJ)": 7.11}, "Hartree–Fock_orbitals_[binding_eV,kinetic_eV,electrons]": [[7.7, 26.2, 2, "moved to the ionisation energy"], [10.2, 54.1, 2], [10.5, 52.1, 2], [10.8, 49.7, 2], [11.1, 50.1, 2], [11.2, 42.9, 2], [11.8, 39.7, 2], [13.0, 38.2, 6], [13.2, 41.1, 2], [13.5, 35.8, 6], [14.1, 31.6, 6], [14.5, 29.3, 4], [15.0, 30.0, 6], [15.1, 29.3, 2], [15.7, 31.8, 6], [16.1, 30.8, 4], [16.4, 30.7, 2], [17.5, 31.5, 8], [18.1, 28.4, 2], [18.7, 28.8, 2], [20.1, 39.8, 4], [22.4, 38.7, 4], [25.0, 35.0, 4], [25.7, 37.3, 4], [26.2, 36.5, 4], [28.1, 41.6, 4], [33.7, 51.0, 4], [35.0, 61.1, 4], [305.7, 436.0, 24], [424.0, 601.9, 4], [557.3, 794.4, 4]], "BEB_cross_section_Å²": {"8 eV": 0.262, "10 eV": 0.922, "12 eV": 2.03, "15 eV": 5.13, "20 eV": 13.8, "30 eV": 27.3, "50 eV": 39.0, "70 eV": 41.8, "100 eV": 41.1, "200 eV": 32.9, "500 eV": 19.4, "1000 eV": 11.8}, "its_peak": {"eV": 77, "Å²": 42.0}, "BEB_rate_coefficient_for_Maxwellian_electrons_m³_per_s": {"kT = 2 eV": {"value": 1.4e-15, "with_the_methods'_highest_and_lowest_ionisation_energies": [1.4e-15, 1.7e-15]}, "kT = 3 eV": {"value": 8.7e-15, "with_the_methods'_highest_and_lowest_ionisation_energies": [8.7e-15, 9.8e-15]}, "kT = 5 eV": {"value": 5.2e-14, "with_the_methods'_highest_and_lowest_ionisation_energies": [5.2e-14, 5.5e-14]}, "kT = 10 eV": {"value": 2.8e-13, "with_the_methods'_highest_and_lowest_ionisation_energies": [2.8e-13, 2.8e-13]}}, "on_G₀W₀'s_levels": {"G₀W₀_levels_[binding_eV,kinetic_eV,electrons,make-up]": [[7.3, 33.0, 2, "28% Sn 5s, 27% Sn 5p"], [8.5, 59.3, 2, "70% O 2p"], [9.0, 54.4, 2, "51% O 2p, 21% N 2p"], [9.4, 54.2, 4, "59% O 2p"], [10.0, 40.3, 2, "50% N 2p, 21% H 1s"], [10.7, 40.8, 2, "35% C 2p, 21% O 2p"], [11.9, 38.4, 8, "54% C 2p, 26% H 1s"], [12.5, 36.4, 6, "50% C 2p, 31% H 1s"], [13.2, 31.7, 6, "53% C 2p, 34% H 1s"], [13.5, 29.7, 4, "55% C 2p, 34% H 1s"], [13.8, 31.3, 4, "57% C 2p, 30% H 1s"], [14.2, 30.1, 6, "58% C 2p, 31% H 1s"], [14.5, 31.9, 4, "55% C 2p, 26% H 1s"], [14.7, 30.6, 4, "58% C 2p, 26% H 1s"], [15.0, 30.9, 2, "57% C 2p, 22% H 1s"], [16.1, 32.5, 8, "50% C 2p, 21% H 1s"], [16.6, 28.8, 4, "47% C 2p, 20% N 2p"], [17.8, 40.0, 4, "31% C 2p, 20% H 1s"], [19.9, 39.5, 4, "32% H 1s, 27% C 2p"], [22.0, 35.8, 4, "47% C 2s, 32% H 1s"], [22.5, 38.3, 4, "46% C 2s, 26% H 1s"], [23.1, 37.5, 4, "46% C 2s, 30% H 1s"], [24.1, 43.5, 4, "46% C 2s"], [28.4, 57.0, 4, "26% N 2s, 26% O 2s"], [29.2, 54.6, 4, "31% O 2s, 26% C 2s"], [279.8, 435.5, 24, "99% C 1s", "DFT's"], [392.9, 601.4, 4, "100% N 1s", "DFT's"], [521.0, 793.8, 4, "100% O 1s", "DFT's"]], "BEB_cross_section_Å²": {"8 eV": 0.174, "10 eV": 1.17, "12 eV": 2.99, "15 eV": 7.85, "20 eV": 18.6, "30 eV": 34.0, "50 eV": 46.4, "70 eV": 49.0, "100 eV": 47.5, "200 eV": 37.5, "500 eV": 22.0, "1000 eV": 13.3}, "its_peak": {"eV": 73, "Å²": 49.0}, "BEB_rate_coefficient_for_Maxwellian_electrons_m³_per_s": {"kT = 2 eV": 1.8e-15, "kT = 3 eV": 1.2e-14, "kT = 5 eV": 7e-14, "kT = 10 eV": 3.5e-13}, "agreement": "Its first level, at 7.35 eV, is 2% above ωB97M-V's vertical ionisation energy. Its peak is 17% above that on Hartree–Fock's levels, and its rate at kT = 3 eV is 38% above theirs."}, "in_ωB97M-V": {"dipole_moment_D": 0.84, "mean_polarisability_Å³": 31.8}, "atoms_in_ωB97X-D3(BJ)_Å": "Sn 0.000 0.000 0.000; O 0.481 1.712 1.022; C 1.830 1.959 1.318; C 2.571 2.424 0.052; C 1.896 3.076 2.368; C 2.447 0.689 1.956; N 2.174 -0.543 1.200; C 3.211 -0.857 0.216; C 1.977 -1.693 2.089; H 3.655 2.536 0.218; H 2.164 3.397 -0.261; H 2.411 1.726 -0.784; H 1.336 2.783 3.270; H 2.935 3.309 2.656; H 1.434 3.989 1.962; H 1.970 0.574 2.939; H 3.534 0.813 2.126; H 3.369 -0.013 -0.464; H 2.895 -1.724 -0.382; H 4.173 -1.097 0.709; H 1.137 -1.494 2.763; H 2.894 -1.914 2.669; H 1.716 -2.576 1.487; O -0.935 -0.948 1.537; C -1.882 -0.293 2.344; C -1.238 0.094 3.685; C -3.044 -1.262 2.618; C -2.380 1.022 1.667; N -2.188 1.026 0.209; C -2.235 2.388 -0.328; C -3.122 0.149 -0.497; H -0.903 -0.812 4.215; H -0.369 0.742 3.498; H -1.945 0.634 4.337; H -2.645 -2.179 3.078; H -3.563 -1.549 1.693; H -3.782 -0.818 3.306; H -1.783 1.860 2.047; H -3.443 1.211 1.914; H -1.461 2.989 0.166; H -3.228 2.852 -0.175; H -2.024 2.360 -1.407; H -2.957 -0.891 -0.187; H -4.174 0.428 -0.294; H -2.938 0.220 -1.579", "run_times": ["ωB97X-D3(BJ) relaxations of a neutral species, with its vibrations, and its single points in four functionals and with spin–orbit coupling, and its ions at that structure, its Hartree–Fock orbitals and its dipole in small fields, in PySCF (45 atoms): 7,860 s on 32 vCPUs (Intel Xeon).", "ωB97X-D3(BJ) single points of a neutral and its cation, with the neutral's Hartree–Fock orbitals and G0W0 levels, in PySCF (45 atoms): 2,660 s on 32 vCPUs (AMD EPYC)."]}